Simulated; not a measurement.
{"formula": "Mo3Sb7", "space_group": "Im-3m", "property": "sound speeds, the Debye temperature, and rough estimates of the thermal conductivity", "method": {"name": "Christoffel's equation for sound, starting from the crystal as relaxed in MS2", "program": "VASP 6.6.1", "run_in": "MS2", "by_quantity": ["Debye temperature, longitudinal speed of sound, transverse speed of sound: MS2, from the elastic constants"], "in_general": "The elastic constants, from strained cells in the ground state's own method, give the speeds and the Debye temperature. Cahill's model gives the conductivity of a glass, and Slack's formula a rough one for the crystal, with no scattering calculated and the anharmonicity guessed from Poisson's ratio. In our test on 51 measured crystals, with r²SCAN's elastic constants, Slack's was typically off by a factor of 2.6, either way. The ground state's own program gives the stresses. Our own scripts fit the elastic constants to them, and apply the published formulas."}, "values": {"longitudinal_sound_speed_of_a_polycrystal_in_km/s": 4.81, "shear_sound_speed_of_a_polycrystal_in_km/s": 2.62, "Debye_mean_of_the_sound_speeds_in_km/s": 2.91, "highest_sound_speed_in_any_direction_in_km/s": 4.94, "lowest_sound_speed_in_any_direction_in_km/s": 2.37, "acoustic_impedance_of_a_polycrystal_in_MRayl": 41.7, "Debye_temperature_from_the_elastic_constants_in_K": 310, "least_lattice_thermal_conductivity_at_300_K_by_Cahill's_model_in_W/(m_K)": 0.66, "lattice_thermal_conductivity_at_300_K_by_Slack's_formula_in_W/(m_K)": null}, "structure": {"cell": {"a": 9.555}, "sites": [["Mo", "12e", 0.3428, 0, 0], ["Sb", "12d", 0.25, 0, 0.5], ["Sb", "16f", 0.1611, 0.1611, 0.1611]], "relaxed_in": "MS2", "starting_structure": "a calculated one from the Alexandria database"}, "notes_on_the_results": {"notes": ["Sound, from the elastic constants by VASP's MS2: in a polycrystal 4.81 km/s lengthwise and 2.62 in shear, from a bulk modulus of 121 GPa, a shear modulus of 59.5 GPa and a density of 8.68 g/cm³. Its acoustic impedance is 41.7 MRayl.", "The three waves' speeds in km/s are 4.63, 2.80 and 2.80 along a. Over all directions they range from 2.37 to 4.94.", "Debye temperature: 310 K, from a mean speed of 2.91 km/s, which is over the single crystal's directions and weights the slowest waves most.", "Cahill's model gives 0.66 W/(m K) at 300 K for the conductivity that its lattice would have as a glass, which is roughly the least that it could have.", "In MS2 it is a metal, whose electrons carry and scatter heat, so Slack's estimate is left out."]}, "run_times": {"this_calculation": ["The learned potential PET-OMat, finite-difference Hessian to precondition DFT's relaxation, 2 runs (20 atoms): 11 s each on 4 vCPUs (Intel Xeon).", "VASP, MS2 relaxation in a fixed cell for the elastic constants, 2 runs (20 atoms, 7×7×7 k-mesh): 78 min (6 steps) and 89 min (10 steps) on 32 vCPUs (Intel Xeon).", "Together these used 89 vCPU-hours."]}}